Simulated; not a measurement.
{"formula": "C12H11ClN4O4", "space_group": "P-1", "property": "Bader charges", "method": {"name": "r²SCAN+rVV10, with Bader's analysis of the density", "program": "our DFT code", "known_error": "In our tests on over 100 crystals, our DFT code's and VASP's mean charges of an element differed by 0.01 e in the median, and by about 0.3 e at most, in perchlorates, where our DFT code's match a calculation with all the electrons."}, "notes": ["Sites are numbered by element in the order of the structure's list, and are given only where an element's atoms differ by 0.05 e or more.", "A Bader charge is not an oxidation state: in a salt it's usually smaller, and in an alloy it also counts how the atoms share the space.", "Our own script averages the atoms' charges, and gives any maximum of the density on a bond between two like atoms of a non-metal or metalloid to those atoms."], "caution": "The crystal's structure or ground state is in some doubt; see the notes after the results.", "structure": {"cell": {"a": 6.897, "b": 6.996, "c": 13.331, "alpha": 83.27, "beta": 79.15, "gamma": 86.91}, "sites": [["C", "2i", 0.0022, 0.0463, 0.2431], ["C", "2i", -0.0001, 0.1606, 0.5911], ["C", "2i", 0.0366, 0.3661, 0.8241], ["C", "2i", 0.0935, 0.2772, 0.9133], ["C", "2i", 0.0948, 0.7466, 0.4846], ["C", "2i", 0.1073, 0.9464, 0.3235], ["C", "2i", 0.1571, 0.5639, 0.1651], ["C", "2i", 0.2177, 0.6606, 0.9946], ["C", "2i", 0.2971, 0.7669, 0.4741], ["C", "2i", 0.2971, 0.1942, 0.9127], ["C", "2i", 0.3112, 0.9612, 0.3139], ["C", "2i", 0.4073, 0.8731, 0.3901], ["H", "2i", 0.0146, 0.6621, 0.5511], ["H", "2i", 0.0453, 0.1628, 0.0995], ["H", "2i", 0.1373, 0.3803, 0.7515], ["H", "2i", 0.1577, 0.1721, 0.5838], ["H", "2i", 0.2952, 0.0371, 0.9195], ["H", "2i", 0.2988, 0.7343, 0.8404], ["H", "2i", 0.3554, 0.2335, 0.9778], ["H", "2i", 0.3938, 0.0437, 0.2474], ["H", "2i", 0.3954, 0.2436, 0.8415], ["H", "2i", 0.4758, 0.5983, 0.9028], ["H", "2i", 0.4356, 0.1127, 0.6162], ["O", "2i", 0.1208, 0.095, 0.1556], ["O", "2i", 0.1771, 0.9218, 0.741], ["O", "2i", 0.3042, 0.5645, 0.6233], ["O", "2i", 0.4259, 0.2968, 0.4521], ["N", "2i", 0.0335, 0.7379, 0.9968], ["N", "2i", 0.2839, 0.5718, 0.0778], ["N", "2i", 0.3445, 0.6731, 0.9053], ["N", "2i", 0.3983, 0.6718, 0.5542], ["Cl", "2i", 0.2483, 0.46, 0.2719]], "relaxed_in": "r²SCAN+rVV10", "starting_structure": "a measured one from the Crystallography Open Database"}, "values": {"mean_charges_e": {"C": 0.41, "H": 0.21, "O": -0.87, "N": -0.9, "Cl": -0.2}, "charges_of_unlike_sites_e": {"C1": 1.69, "C2": 0.0, "C3": 0.04, "C4": 0.56, "C5": 0.02, "C6": -0.02, "C7": 0.7, "C8": 1.68, "C9": 0.21, "C10": -0.02, "C11": 0.01, "C12": 0.03, "H1": 0.12, "H2": 0.63, "H3": 0.12, "H4": 0.1, "H5": 0.06, "H6": 0.5, "H7": 0.06, "H8": 0.1, "H9": 0.05, "H10": 0.5, "H11": 0.12, "O1": -1.24, "O2": -1.25, "O3": -0.49, "O4": -0.5, "N1": -1.33, "N2": -1.3, "N3": -1.33, "N4": 0.37}, "mean_basin_volumes_Å3": {"C": 9.0, "H": 5.1, "O": 16.7, "N": 13.0, "Cl": 27.9}}, "ground_state": {"method": "r²SCAN+rVV10", "program": "our DFT code", "energy_above_hull_meV_per_atom": 309, "magnetic_order": "none"}, "notes_on_the_results": {"notes": ["The remaining notes are on the crystal's structure and ground state.", "Its volume ends 8% smaller than in the measured structure from which it began. The calculation leaves out thermal and zero-point expansion.", "In our tests on crystals of molecules, so narrow a gap in r²SCAN+rVV10 was typically 25 to 40% narrower than HSE06's, which may itself be too narrow."]}, "run_times": {"this_property": ["Our DFT code, r²SCAN+rVV10 single point with Bader charges (64 atoms, 72 k-points): 76 s on 16 vCPUs (Intel Xeon)."]}}